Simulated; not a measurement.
{"formula": "Na2Fe2NpO6", "space_group": "Cm", "property": "refractive index and optical absorption", "method": {"name": "r²SCAN+U by independent particles, moved to HSE06's gap, without excitons, local fields, phonons or spin–orbit coupling", "program": "dft", "known_error": "We have no test on magnets, and in our tests on 54 other crystals with direct gaps over 1.2 eV, it missed the refractive index measured below the gap by 3% on average."}, "notes": ["In a magnet one shift for all transitions is crude, and those within an ion's own shell, which colour many such crystals, are missing. With Np, spin–orbit coupling could lower the edge by anything from almost nothing to about 1.2 eV, and no value from this spectrum is corrected for that. If p, d or f levels of Np form a band edge, spin–orbit coupling mixes them, which can brighten a weak or forbidden transition, though not one that parity forbids, and can shrink the spread between polarisations. r²SCAN+U misplaces the f levels of Np, so the transitions from or to them are unreliable.", "Spin–orbit coupling, which is left out, splits a partly filled f shell, and may change the gap and this spectrum markedly.", "The onsets share the error of HSE06's gap. We have no test on such magnets, and in our tests on four magnetic dioxides of actinides HSE06 missed the measured gap by 0.3 eV on average.", "The remaining notes are on the crystal's structure and ground state.", "A partly filled 5f shell has several states in r²SCAN, and a calculation can end in one that is up to 0.1 eV per atom above the lowest, with another gap and another ranking of the magnetic orders. An order of the 5f electrons can distort a crystal far more here than it really does: in our tests it strained a cubic one by 3.5%.", "The ground state's moments on neptunium are the spins alone, without the orbital moments that spin–orbit coupling brings. The real moments on neptunium, and their order, may be quite different, or they may vanish.", "r²SCAN puts the filled 5f levels of neptunium too high and the empty ones too low, so the real gap may be much wider than r²SCAN's, as it was by 1.5 to 2 eV in our tests of three dioxides.", "With spin–orbit coupling a gap in r²SCAN+U is usually too narrow, so it needn't be nearer the real one than the gap without.", "r²SCAN+U can choose the wrong magnetic order, or give one to a crystal that really has none."], "caution": "Some of these results are doubtful; see the notes after them.", "structure": {"cell": {"a": 5.545, "b": 9.316, "c": 5.898, "beta": 110.91}, "sites": [["Na", "4b", 0, 0.1797, 0], ["Fe", "4b", 0.0125, 0.3383, 0.4942], ["Np", "2a", 0.9984, 0, 0.5009], ["O", "2a", 0.2607, 0, 0.3104], ["O", "2a", 0.7644, 0, 0.7086], ["O", "4b", 0.2177, 0.1695, 0.6995], ["O", "4b", 0.2745, 0.3369, 0.291]], "relaxed_in": "r²SCAN+U (U = 2.5 eV on Fe)", "starting_structure": "a calculated one from the Alexandria database"}, "values": {"refractive_index_at_long_wavelengths": 2.13, "electronic_permittivity": 4.53, "refractive_index_at_589_nm": 2.57, "refractive_index_at_589_nm_by_polarisation": {"perpendicular to the ab plane": 2.0, "at 8° from b": 2.72, "at 8° from a": 2.91}, "birefringence_at_long_wavelengths": 0.337, "birefringence_at_589_nm": 0.912, "abbe_number": null, "onset_of_direct_absorption_at_1_per_μm_eV": 2.06, "onset_above_band_gap_eV": 0.02, "onset_of_direct_absorption_at_10_per_μm_eV": 2.23, "direct_absorption_at_589_nm_per_μm": 4.0, "efficiency_of_an_ideal_solar_cell_0.5_μm_thick_by_direct_absorption_percent": 20.8}, "ground_state": {"method": "r²SCAN+U", "program": "dft", "energy_above_hull_meV_per_atom": 103, "magnetic_order": "antiferromagnetic"}, "notes_on_the_results": {"notes": ["Every transition is moved up by 0.66 eV, which makes the least direct gap 2.05 eV, as in HSE06. That is also its band gap, to within 0.02 eV.", "The transition across r²SCAN+U's least direct gap is forbidden or nearly so: its Kane energy 2|p|²/m is under 0.01 eV. No transition at that point up to 3.0 eV higher has a mean Kane energy of 1 eV.", "Some polarisation reaches 1 per μm at 2.05 eV, and at 2.73 eV all of them do, a spread of 0.68 eV. The first polarisation lies at 4° from a and the last nearly perpendicular to the ab plane, 84° apart.", "Up to 9 eV, the mean ε₂, smoothed by 0.1 eV, has 5 peaks, of which the lowest in energy and the most prominent are 1.7 at 2.3 eV, 4.1 at 2.8 eV, 4.4 at 5.9 eV and 3.7 at 8.3 eV.", "Light of 589 nm lies above the direct gap, so the index there is the real part of a complex one, which we haven't tested and which can change fast with the wavelength. The mean index rises by 0.0728 from 656 to 486 nm, for an Abbe number of 21.3, which doesn't count, since the crystal absorbs at or near those wavelengths.", "Sunlight (AM1.5G) offers 13.8 mA/cm² above the band gap of 2.04 eV, of which a film 500 nm thick on a mirror, with no reflection at its front, absorbs 13.0. With only the radiative loss of a perfect absorber with that gap, a film's efficiency would be 20.8%.", "The remaining notes are on the crystal's structure and ground state.", "The crystal's relaxation began in space group C2/m with 11 atoms in the primitive cell, and didn't keep that symmetry.", "The pattern of the opposed spins is in doubt, since the order that was lowest in rougher runs seems to lack a change of structure by which the ground state gained."]}, "run_times": {"this_property": ["HSE06 single point with band energies, 2 runs (22 atoms, 32 k-points, bands at 5 k-points, spin-polarised): 12 to 22 min each on 16 vCPUs.", "PBEsol+U single point, 2 runs (22 atoms, 12 k-points, spin-polarised): 36 to 83 s each on 4 vCPUs (Intel Xeon).", "PBEsol+U search for the lowest filling of the orbitals (22 atoms, 12 k-points, spin-polarised, light settings): 1.9 min on 4 vCPUs (Intel Xeon).", "r²SCAN+U single point with independent-particle optics, 2 runs (22 atoms, 144 k-points, spin-polarised): 5.5 min (1 k-point for the optics, 73 empty bands) and 68 min (107 empty bands, k·p interpolation between the k-points) on 16 vCPUs (Intel Xeon).", "Together these used 29 vCPU-hours."]}}